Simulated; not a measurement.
{"formula": "NiPtSn", "space_group": "P2_1/m", "property": "Bader charges", "method": {"name": "r²SCAN, with Bader's analysis of the density", "program": "our DFT code", "known_error": "In our tests on over 100 crystals, our DFT code's and VASP's mean charges of an element differed by 0.01 e in the median, and by about 0.3 e at most, in perchlorates, where our DFT code's match a calculation with all the electrons."}, "notes": ["A Bader charge is not an oxidation state: in a salt it's usually smaller, and in an alloy it also counts how the atoms share the space.", "Our own script averages the atoms' charges, and gives any maximum of the density on a bond between two like atoms of a non-metal or metalloid to those atoms.", "Electrons between the atoms, as in an electride, count as an atom's unless the density has a maximum there.", "The values leave out spin–orbit coupling."], "caution": "The crystal's structure or ground state is in some doubt; see the notes after the results.", "values": {"mean_charges_e": {"Ni": -0.04, "Pt": -0.79, "Sn": 0.83}, "mean_basin_volumes_Å3": {"Ni": 11.7, "Pt": 19.9, "Sn": 15.3}}, "structure": {"cell": {"a": 4.014, "b": 3.818, "c": 6.221, "beta": 100.83}, "sites": [["Ni", "2e", 0.2452, 0.25, 0.4935], ["Pt", "2e", 0.8333, 0.25, 0.8278], ["Sn", "2e", 0.6693, 0.25, 0.2251]], "relaxed_in": "r²SCAN", "starting_structure": "a calculated one from the Alexandria database"}, "ground_state": {"method": "r²SCAN", "program": "our DFT code", "energy_above_hull_meV_per_atom": 108, "magnetic_order": "ferromagnetic", "kind_of_order_is_decided_in_this_method": false}, "notes_on_the_results": {"notes": ["The remaining notes are on the crystal's structure and ground state.", "The magnetic order is undecided, since a rougher run with opposed spins, which are slight within the atomic spheres, ended near or below parallel spins and wasn't followed up. DFT often gives a metal weak moments that the real one lacks, so this one's may not be real."]}, "run_times": {"this_property": ["Our DFT code, r²SCAN single point with Bader charges (6 atoms, 910 k-points, spin-polarised): 66 s on 16 vCPUs (AMD EPYC)."]}}